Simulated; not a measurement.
{"formula": "CaMn2PN", "space_group": "Cmcm", "property": "electronic permittivity and Born charges", "method": {"name": "HSE06 perturbation theory, with the ions held, on the structure from r²SCAN, in its magnetic order", "program": "dft", "known_error": "In our tests of HSE06 on 15 magnetic insulators, beside four in which it gave no value or didn't finish, the electronic permittivity was typically 6% from the measured one, and no crystal's mean error was much over 10%, except in two compounds of Eu, whose values were 20 and 51% too high."}, "notes": ["The indices and the reflectance, at normal incidence, hold well below the gap and above the vibrations, and the polarisability is by Clausius and Mossotti's relation. A single permittivity is a mean over directions, and the single index and the reflectance follow from the mean electronic permittivity. The principal indices are listed lowest first, and the birefringence is their spread.", "Tensors have x along a and y in the plane of a and b, and a Born tensor is that of the atom at its site's listed position, with a row for each direction of the field.", "The structure's stability wasn't tested in HSE06.", "The remaining notes are on the crystal's structure and ground state.", "r²SCAN can choose the wrong magnetic order, or give one to a crystal that really has none."], "caution": "Some of these results are doubtful; see the notes after them.", "structure": {"cell": {"a": 3.675, "b": 11.211, "c": 7.044}, "sites": [["Ca", "4c", 0, 0.4636, 0.25], ["Mn", "8f", 0, 0.1632, 0.0525], ["P", "4c", 0, 0.7344, 0.25], ["N", "4a", 0, 0, 0]], "relaxed_in": "r²SCAN", "starting_structure": "a calculated one, made by putting other elements into a structure from the Materials Project or the Crystallography Open Database and relaxing it with the learned potential PET-OMat"}, "values": {"electronic_permittivity": 11.3, "refractive_index": 3.36, "principal_refractive_indices": [3.208, 3.329, 3.53], "birefringence": 0.323, "reflectance_below_the_gap": 0.293, "electronic_polarisability_Å3_per_formula_unit": 13.4, "electronic_permittivity_tensor": [[10.3, 0, 0], [0, 11.1, 0], [0, 0, 12.5]], "born_charges_e": [{"site": "Ca", "mean": 2.51, "tensor": [[2.66, 0, 0], [0, 2.59, 0], [0, 0, 2.27]]}, {"site": "Mn", "mean": 1.43, "tensor": [[0.91, 0, 0], [0, 1.87, -0.04], [0, 0.15, 1.51]]}, {"site": "P", "mean": -2.02, "tensor": [[-2.34, 0, 0], [0, -1.02, 0], [0, 0, -2.7]]}, {"site": "N", "mean": -3.35, "tensor": [[-2.14, 0, 0], [0, -5.32, -0.48], [0, -0.85, -2.6]]}]}, "ground_state": {"method": "r²SCAN", "program": "dft", "energy_above_hull_meV_per_atom": 0, "magnetic_order": "antiferromagnetic"}, "notes_on_the_results": {"notes": ["Where the gap without exact exchange is narrow or closed, as it is here, HSE06's electronic permittivity can be far off.", "The remaining notes are on the crystal's structure and ground state.", "Calculated moments can open a gap as narrow as this crystal's in one that is really a metal, as r²SCAN's do in TaSe₂, though a real gap may also be wider."]}, "run_times": {"this_property": ["HSE06 single point (10 atoms, 48 k-points, spin-polarised): 28 s on 16 vCPUs (AMD EPYC).", "HSE06 DFPT permittivity and Born charges with their ground state (10 atoms, 48 k-points, further k-points of its own for the field's response, spin-polarised): 8.3 min on 32 vCPUs (AMD EPYC).", "Together these used 4.6 vCPU-hours."]}}